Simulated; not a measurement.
{"formula": "Cs4MnF6", "space_group": "R-3c", "property": "Bader charges", "method": {"name": "r²SCAN+U (U = 1.7 eV on Mn), with Bader's analysis of the density", "program": "our DFT code", "known_error": "In our tests on over 100 crystals, our DFT code's and VASP's mean charges of an element differed by 0.01 e in the median, and by about 0.3 e at most, in perchlorates, where our DFT code's match a calculation with all the electrons."}, "notes": ["A Bader charge is not an oxidation state: in a salt it's usually smaller, and in an alloy it also counts how the atoms share the space.", "Our own script averages the atoms' charges, and gives any maximum of the density on a bond between two like atoms of a non-metal or metalloid to those atoms.", "The remaining notes are on the crystal's structure and ground state.", "In our tests on five chlorides and bromides, the gap in r²SCAN with a U was up to 1.5 eV too narrow. We have tested no fluoride, whose gap may be several eV too narrow.", "r²SCAN+U can choose the wrong magnetic order, or give one to a crystal that really has none."], "caution": "The crystal's structure or ground state is in some doubt; see the notes after the results.", "structure": {"cell": {"a": 11.081, "c": 14.167}, "sites": [["Cs", "6a", 0, 0, 0.25], ["Cs", "18e", 0.3639, 0, 0.25], ["Mn", "6b", 0, 0, 0], ["F", "36f", 0.0171, 0.1665, 0.4121]], "relaxed_in": "r²SCAN+U (U = 1.7 eV on Mn)", "starting_structure": "a calculated one from the Alexandria database"}, "values": {"mean_charges_e": {"Cs": 0.9, "Mn": 1.62, "F": -0.87}, "mean_basin_volumes_Å3": {"Cs": 35.2, "Mn": 9.9, "F": 16.4}}, "ground_state": {"method": "r²SCAN+U", "program": "our DFT code", "energy_above_hull_meV_per_atom": 18, "magnetic_order": "ferromagnetic", "kind_of_order_is_decided_in_this_method": false}, "notes_on_the_results": {"notes": ["The remaining notes are on the crystal's structure and ground state.", "The magnetic order is undecided, since the lowest states are too close to rank with confidence.", "The gap depends on the order: in r²SCAN+U and on the same k-points, another state, with opposed spins and no net moment, has a gap that is 0.06 eV wider."]}, "run_times": {"this_property": ["Our DFT code, r²SCAN+U single point with Bader charges (22 atoms, 108 k-points, spin-polarised): 44 s on 16 vCPUs (Intel Xeon)."]}}